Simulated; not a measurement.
{"formula": "LiHF", "space_group": "Fmmm", "property": "orbital make-up of the electronic states", "method": {"name": "r²SCAN+rVV10, with Löwdin's projections of the states", "program": "our DFT code", "known_error": "In our tests on 61 crystals, our DFT code and VASP agreed within 0.05 eV on a centre and 1 point on a share nine times in ten, but another choice of orbitals often changes a share by 10 to 60% of itself, and typically moves a centre by 0.1 eV, or by 0.3 for an early metal's d and 0.7 for a metal's p."}, "notes": ["Our DFT code projects the states on free atoms' orbitals, made orthogonal by Löwdin's method, and our own script averages over energy, so counts and shares are approximate.", "A shell's centre is the mean energy of the middle 80% of its filled states, over all its element's atoms, and its marks are the means around their 10% and 90% points. Its count includes its share of the bonds, so a formally empty shell has one too.", "What a shell has below the lowest energy that is counted, as in the 2s bands of N, O and F, is left out, so its count can be short.", "Energies are from the valence-band top, and states are counted down to −12 eV. A shell may have gaps between its marks, so its centre is a mean and needn't be a level. Weight in a distant band can pull a mark far out, and the centre too.", "The shares of the highest filled and the lowest empty state are means over any states that are degenerate with them. Those within 0.3 eV can differ, since a flatter band nearby can outweigh that state.", "The rest of the states lies in shells that aren't named, such as most elements' outer s, or in no orbital, as between the atoms. Most metals' empty p shells aren't projected on, so their neighbours' counts and shares take in part of that weight.", "The remaining notes are on the crystal's structure and ground state.", "The gap in r²SCAN+rVV10 is typically 20 to 30% too narrow, by our tests."], "structure": {"cell": {"a": 3.862, "b": 3.882, "c": 13.316}, "sites": [["Li", "8i", 0, 0, 0.1776], ["H", "8g", 0.0965, 0, 0], ["F", "8i", 0, 0, 0.3274]], "relaxed_in": "r²SCAN+rVV10", "starting_structure": "a calculated one from the Alexandria database"}, "values": {"filled_shells": {"H 1s": {"electrons_per_atom": 1.0, "centre_eV": -3.25, "lower_mark_eV": -4.4, "upper_mark_eV": -1.9}, "F 2p": {"electrons_per_atom": 5.8, "centre_eV": -1.02, "lower_mark_eV": -2.2, "upper_mark_eV": -0.2}}, "shares_within_0.3_eV_of_the_valence_band_top_percent": {"F 2p": 99, "the rest": 1}, "shares_within_0.3_eV_of_the_conduction_band_bottom_percent": {"H 1s": 69, "F 2p": 1, "the rest": 29}, "shares_of_the_highest_filled_state_percent": {"F 2p": 100}, "shares_of_the_lowest_empty_state_percent": {"H 1s": 71, "F 2p": 1, "the rest": 28}}, "ground_state": {"method": "r²SCAN+rVV10", "program": "our DFT code", "energy_above_hull_meV_per_atom": 58, "magnetic_order": "none"}, "notes_on_the_results": {"notes": ["The remaining notes are on the crystal's structure and ground state.", "The crystal's relaxation began in space group C2/m with 6 atoms in the primitive cell, and ended within 0.03 Å of the higher symmetry of space group Fmmm."]}, "run_times": {"this_property": ["Our DFT code, r²SCAN+rVV10 single point with density of states (6 atoms, 324 k-points, 3,969-point k-mesh for the density of states): 8 s on 16 vCPUs (Intel Xeon)."]}}